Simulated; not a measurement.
{"formula": "Mo8O23", "space_group": "P2/c", "property": "surface energy and band edges", "of": {"face": "(0 1 0)", "termination": "half a plane of O, with 4 Mo at 1.70 Å beneath it as cut"}, "method": {"name": "r²SCAN+U (U = 2.7 eV on Mo) on a slab", "program": "dft", "known_error": "Magnets with a gap are untested, and on ten faces of other crystals ionisation energies were on average 0.8 eV too low in r²SCAN and 0.4 eV off in HSE06, and up to 1.7 and 1.1 too low. No slab in those tests had a U."}, "notes": ["Those differ slightly, which adds to the error of any difference between the runs, and can by itself fail a check.", "The slab was started in the crystal's magnetic order, and no other was tried at the face.", "The cut leaves half of one plane on each side, and a face that ends in a whole plane can have very different values.", "The cut breaks 7.3 Mo–O (2.35 to 2.36 Å) bonds per nm², for the two new faces together.", "With a U, the d or f electrons at a face may have several states, and no other was sought.", "The slab is bare and stoichiometric. A learned potential (PET-OMat) chose its cut and starting positions, from which r²SCAN+U relaxed it, with its middle held. A reconstruction may have been missed.", "The remaining notes are on the crystal's structure and ground state.", "r²SCAN+U can choose the wrong magnetic order, or give one to a crystal that really has none."], "caution": "The crystal's structure or ground state is in some doubt; see the notes after the results.", "values": {"surface_energy_J_per_m2": 0.23, "ionisation_energy_eV": 6.35, "electron_affinity_eV": 5.61, "gap_at_face_eV": 0.74, "tensile_surface_stress_averaged_over_directions_N_per_m": 1.3, "outer_atoms_move_out_from_slab_middle_A": {"O": {"least": 0.02, "greatest": 0.14}}}, "structure": {"cell": {"a": 13.435, "b": 4.057, "c": 17.023, "beta": 106.37}, "sites": [["Mo", "4g", 0.0653, 0.0851, 0.4179], ["Mo", "4g", 0.1836, 0.0825, 0.7455], ["Mo", "4g", 0.3156, 0.088, 0.0804], ["Mo", "4g", 0.445, 0.0913, 0.9029], ["O", "2a", 0, 0, 0], ["O", "4g", 0.0656, -0.0065, 0.1644], ["O", "4g", 0.0671, 0.4967, 0.9158], ["O", "4g", 0.1298, -0.007, 0.3297], ["O", "4g", 0.1917, 0.4975, 0.2454], ["O", "4g", 0.2006, -0.0033, 0.4969], ["O", "4g", 0.2627, 0.0148, 0.1646], ["O", "4g", 0.3205, 0.4917, 0.5776], ["O", "4g", 0.326, -0.0107, 0.3274], ["O", "4g", 0.4106, 0.0025, 0.0038], ["O", "4g", 0.4469, 0.4877, 0.4074], ["O", "4g", 0.4573, -0.0103, 0.1515]], "relaxed_in": "r²SCAN+U (U = 2.7 eV on Mo)", "starting_structure": "a measured one from the Crystallography Open Database", "slab": {"atoms": 310, "thickness_A": 20.3, "surface_cell": {"a": 13.44, "b": 17.02, "gamma": 106.4}}}, "ground_state": {"method": "r²SCAN+U", "program": "dft", "energy_above_hull_meV_per_atom": 0, "magnetic_order": "antiferromagnetic"}, "notes_on_the_results": {"notes": ["HSE06 wasn't run on this slab, and so gives no band edges, but it gives the crystal a gap of 0.70 eV.", "The remaining notes are on the crystal's structure and ground state.", "Where a spin is spread over several atoms, as here, the gap in r²SCAN+U was mostly from a tenth to nearly all of HSE06's in our tests."]}, "run_times": {"this_property": ["The learned potential PET-OMat, first guess at the structure, which DFT may not use (62 atoms): 25 s on 4 vCPUs (AMD EPYC).", "The learned potential PET-OMat, screening and relaxations of candidate slabs, 5 runs: from 9 s (at most 96 atoms) to 25 min (at most 200 atoms, 10 faces) on 16 vCPUs, summing to 35 min.", "r²SCAN+U relaxation in a fixed cell, 5 runs (spin-polarised, cell with vacuum): from 2.3 min (62 atoms, 12 k-points, 6 steps) to 17 min (124 atoms, 6 k-points, 12 steps) on 16 vCPUs (AMD EPYC), summing to 53 min.", "r²SCAN+U relaxation in a fixed cell, 3 runs (spin-polarised, cell with vacuum): from 14 min (310 atoms, 4 k-points, 8 steps) to 69 min (186 atoms, 18 k-points, 13 steps) on 32 vCPUs, summing to 2.2 h.", "r²SCAN+U single point, 4 runs (spin-polarised, cell with vacuum): from 6.2 min (186 atoms, 6 k-points) to 33 min (186 atoms, 28 k-points) on 32 vCPUs, summing to 75 min.", "r²SCAN+U single point, 9 runs (spin-polarised): from 56 s (62 atoms, 8 k-points, cell with vacuum) to 8.5 min (62 atoms, 252 k-points) on 16 vCPUs (AMD EPYC), summing to 36 min.", "r²SCAN+U single point with band energies, 2 runs (spin-polarised, cell with vacuum): 8.9 min (124 atoms, 21 k-points, bands at 26 k-points) and 20 min (310 atoms, 6 k-points, bands at 14 k-points) on 32 vCPUs (AMD EPYC).", "r²SCAN+U single point with band energies, 2 runs (62 atoms, bands at 1 k-point, spin-polarised): 40 s (15 k-points) and 73 s (30 k-points) on 16 vCPUs (AMD EPYC).", "HSE06 single point with band energies (62 atoms, 6 k-points, bands at 3 k-points, spin-polarised): 4.4 min on 32 vCPUs (AMD EPYC).", "PBEsol+U single point, 2 runs (62 atoms, 4 k-points, spin-polarised): 40 to 49 s each on 4 vCPUs (AMD EPYC).", "PBEsol+U search for the lowest filling of the orbitals (62 atoms, 4 k-points, spin-polarised, light settings): 2.0 min on 16 vCPUs (AMD EPYC).", "HSE06 single point with band energies (62 atoms, 6 k-points, bands at 3 k-points, spin-polarised): 16 min on 32 vCPUs (AMD EPYC).", "HSE06 single point (62 atoms, 8 k-points, spin-polarised, cell with vacuum): 9.1 min on 16 vCPUs (AMD EPYC).", "HSE06 single point, with its SCF unconverged (124 atoms, 5 k-points, spin-polarised, cell with vacuum): 58 min on 32 vCPUs (Intel Xeon).", "HSE06 single point (124 atoms, 5 k-points, spin-polarised, cell with vacuum): 5.9 h on 32 vCPUs (Intel Xeon).", "Together these used 393 vCPU-hours.", "These runs were for 4 cuts of its faces together."]}}